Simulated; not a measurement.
{"formula": "Zr10VBi5", "space_group": "I422", "property": "Bader charges", "method": {"name": "r²SCAN, with Bader's analysis of the density", "program": "our DFT code", "known_error": "In our tests on over 100 crystals, our DFT code's and VASP's mean charges of an element differed by 0.01 e in the median, and by about 0.3 e at most, in perchlorates, where our DFT code's match a calculation with all the electrons."}, "notes": ["Sites are numbered by element in the order of the structure's list, and are given only where an element's atoms differ by 0.05 e or more.", "A Bader charge is not an oxidation state: in a salt it's usually smaller, and in an alloy it also counts how the atoms share the space.", "Our own script averages the atoms' charges, and gives any maximum of the density on a bond between two like atoms of a non-metal or metalloid to those atoms.", "Electrons between the atoms, as in an electride, count as an atom's unless the density has a maximum there.", "The values leave out spin–orbit coupling.", "The remaining notes are on the crystal's structure and ground state.", "r²SCAN can give a metal moments that are too large, or that the real one lacks, and can choose the wrong order."], "structure": {"cell": {"a": 11.389, "c": 5.672}, "sites": [["Zr", "4c", 0, 0.5, 0], ["Zr", "16k", 0.0759, 0.2165, 0.2363], ["V", "2a", 0, 0, 0], ["Bi", "2b", 0, 0, 0.5], ["Bi", "8j", 0.1639, 0.6639, 0.25]], "relaxed_in": "r²SCAN", "starting_structure": "a calculated one, made by putting other elements into a structure from the Materials Project or the Crystallography Open Database and relaxing it with the learned potential PET-OMat"}, "values": {"mean_charges_e": {"Zr": 0.86, "V": -0.69, "Bi": -1.58}, "charges_of_unlike_sites_e": {"Zr1": 0.76, "Zr2": 0.88, "Bi1": -1.71, "Bi2": -1.55}, "mean_basin_volumes_Å3": {"Zr": 19.0, "V": 19.7, "Bi": 31.6}}, "ground_state": {"method": "r²SCAN", "program": "our DFT code", "energy_above_hull_meV_per_atom": 0, "magnetic_order": "antiferromagnetic"}, "run_times": {"this_property": ["Our DFT code, r²SCAN single point with Bader charges (32 atoms, 144 k-points, spin-polarised): 6.5 min on 16 vCPUs (AMD EPYC)."]}}